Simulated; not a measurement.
{"material": "amorphous Sn₇₂Al₂₈ oxide", "nominal_atomic_percent": {"Al": 9.79, "O": 65.03, "Sn": 25.17}, "how_its_cells_were_made": "The learned potential PET-MAD-S 1.6 cooled 6 melts of about 102 atoms (starting temperature 3300 to 3900 K) at 73 to 86 K/ps, with its pressure corrected to DFT's, to 45% of their starting temperature, and then to 300 K in a few ps. VASP, in r²SCAN+rVV10 without spin, then relaxed each glass's atoms and volume at 0 K. Springs kept the hot anions from pairing. So fast a quench leaves more disorder than a real glass has, and the composition may really crystallise or unmix.", "cells": 6, "density": {"method": "The volume that VASP's r²SCAN+rVV10 gave after the learned potential's quench.", "known_error": "It was 4% from the measured density (root mean square) in 45 oxide glasses and dense films.", "g_per_cm3": 5.87}, "thermal_conductivity": {"method": "Calculated by the harmonic theory of Allen and Feldman, in r²SCAN+rVV10 without spin, by our plane-wave PAW DFT code. That relaxed each cell's atoms again at its volume, to 0.003 eV/Å, and found its force constants by perturbation theory, at 500 eV and Γ. They were interpolated to 4×4×4 wavevectors, with the long-ranged forces of the Born charges. A mode's diffusivity sums its couplings to the others by the heat flux, and we gave that sum's delta function a Gaussian's standard deviation of 1.2 to 1.3 meV, which is four spacings of the lower half of the modes. The modes have Bose–Einstein statistics, and the structure is frozen at every temperature. Anharmonicity, the long free paths of sound waves, any electrons' heat and a film's interfaces are left out.", "known_error": "It usually reads low, and it failed its check on films. For about 55 bulk oxide glasses at room temperature, it gave a median 0.8 of the measured value, and 0.65 to 1.1 for eight in ten. About a quarter of those were measured as diffusivities, which we multiplied by our own heat capacities. For 19 oxide and nitride films the median was 0.8 too, but that range was 0.5 to 1.6, and it predicted the changes between one laboratory's films no better than assuming none. In–Zn and In–Ga–Zn oxides read 0.45 to 0.75, and no oxide of Hf or Zr could be checked. Other temperatures are nearly unchecked, and the cold values can be much lower still, as Si₃N₄'s was at 100 K.", "numerical_tests": "In tests on three to fourteen oxide cells each, other k-points, a higher cutoff or HSE06 moved the value at 300 K by under 2%. Twice the atoms moved Al₂O₃'s by 2%, and SiO₂'s by −1 ± 8%. VASP's force constants, with our own sum, agreed within 3% in two cells.", "cautions": ["Some of these results are doubtful; see the notes after them."], "at_300_k_w_per_m_k": 0.842, "its_standard_error_over_the_cells": 0.02, "by_cell_at_300_k_w_per_m_k": {"1": 0.805, "2": 0.796, "3": 0.865, "4": 0.814, "5": 0.896, "6": 0.878}, "thermal_diffusivity_at_300_k_mm2_per_s": 0.341, "by_temperature_w_per_m_k": {"100 K": 0.415, "150 K": 0.577, "200 K": 0.695, "250 K": 0.78, "300 K": 0.842, "400 K": 0.92, "500 K": 0.964, "600 K": 0.99}, "notes_on_the_results": {"cautions": ["In cell 6, some interpolated modes away from Γ are imaginary, and are left out."]}}, "minimum_thermal_conductivity": {"method": "Cahill and Pohl's formula, for comparison, with the speeds of sound from Voigt's averages of VASP's r²SCAN+rVV10 elastic constants. For those a learned potential proposed how the ions follow a strain.", "known_error": "For about 75 oxides and nitrides, the value at 300 K was a median 1.0 times the measured one, and 0.7 to 1.6 for eight in ten. Such cells' Young's moduli average about a fifth under the measured ones, so the speeds are probably a tenth low.", "longitudinal_and_transverse_speeds_km_per_s": [5.67, 2.97], "at_300_k_w_per_m_k": 1.1, "at_high_temperature_w_per_m_k": 1.2}, "thermodynamics": {"method": "Our harmonic sums over the same r²SCAN+rVV10 modes of our DFT code, at constant volume.", "known_error": "They weren't checked against measurements. They leave out anharmonicity, expansion, the glass transition and the configurational entropy.", "heat_capacity_j_per_g_k": {"100 K": 0.16, "150 K": 0.249, "200 K": 0.322, "250 K": 0.378, "300 K": 0.421, "400 K": 0.477, "500 K": 0.509, "600 K": 0.529}, "vibrational_entropy_at_300_k_j_per_k_and_mole_of_atoms": 17.8, "zero_point_energy_mev_per_atom": 74.5}, "vibrations": {"method": "Our sums over the same harmonic r²SCAN+rVV10 modes and Allen–Feldman diffusivities of our DFT code, with the cells pooled. A participation ratio is 1 where all atoms share a mode's energy equally.", "known_error": "They weren't checked against measurements. In four cells of various glasses, VASP's wavenumbers agreed within about 5 cm⁻¹ (root mean square). So small a cell describes the lowest band poorly, and overstates a localised mode's participation ratio.", "columns": ["per cent of the modes", "their mean diffusivity in mm²/s", "per cent of the conductivity at 300 K", "their mean participation ratio at Γ", "per cent of the infrared intensity at Γ, by the Born charges of every cell"], "by_wavenumber_per_cm": {"0 to 50": [1.1, 1.118, 4.9, 0.15, 0.1], "50 to 100": [5.6, 0.577, 13.0, 0.23, 0.9], "100 to 150": [8.5, 0.462, 15.3, 0.27, 1.7], "150 to 200": [8.4, 0.407, 13.1, 0.35, 3.2], "200 to 250": [8.4, 0.35, 10.8, 0.39, 5.6], "250 to 300": [7.9, 0.301, 8.3, 0.38, 7.7], "300 to 350": [6.6, 0.272, 6.0, 0.37, 6.2], "350 to 400": [6.2, 0.243, 4.7, 0.35, 7.2], "400 to 450": [6.5, 0.253, 4.8, 0.32, 8.1], "450 to 500": [6.6, 0.267, 4.7, 0.32, 9.4], "500 to 550": [6.3, 0.259, 4.0, 0.3, 11.6], "550 to 600": [5.6, 0.253, 3.2, 0.28, 9.4], "600 to 650": [5.1, 0.234, 2.4, 0.25, 6.9], "650 to 700": [4.6, 0.224, 1.9, 0.21, 7.3], "700 to 750": [4.5, 0.191, 1.4, 0.18, 5.3], "750 to 800": [3.9, 0.165, 0.9, 0.14, 4.4], "800 to 850": [2.4, 0.112, 0.3, 0.08, 2.5], "850 to 900": [1.4, 0.06, 0.1, 0.05, 2.0], "900 to 950": [0.4, 0.031, 0.0, 0.02, 0.5]}}, "dielectric_response": {"method": "Perturbation theory in r²SCAN+rVV10 by our DFT code, on a shifted 2×2×2 mesh, with the ions' part from the harmonic modes at Γ. One soft mode can dominate that part in a cell, so these are medians over every cell.", "known_error": "These weren't themselves checked against measurements. In 356 oxide cells both constants were a median 2% above those of a method in VASP, whose static constant erred by about 25% against measured oxides. That one was 1.6 to 1.8 times too high for five of nine films with much La or Zr, and only 0.4 to 0.6 of the four highest measured constants, those of Nb₂O₅, SrTa₂O₆, LaLuO₃ and a bismuth borate.", "electronic_dielectric_constant": 3.98, "static_dielectric_constant": 13.5, "mean_born_charges_e": {"Al": 2.96, "O": -2.03, "Sn": 4.07}}, "run_times": ["r²SCAN+rVV10 relaxation, perturbation theory with a field and Allen–Feldman sums in our DFT code, 6 runs (100 to 103 atoms): 499 to 635 s each on 16 vCPUs (AMD EPYC)."]}